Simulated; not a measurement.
{"formula": "ScPd", "space_group": "Pm-3m", "property": "relaxed structure and ground state", "method": {"name": "SCAN", "program": "VASP 6.6.1", "in_general": "The crystal is relaxed with density functional theory in VASP, a plane-wave PAW code, using SCAN, a meta-GGA functional, with spin. DFT starts from a learned potential's guess (PET-MAD or PET-OMat) where that lies near the starting structure, and from the starting structure too where the guess goes far. A few collinear magnetic orders are tried wherever a moment survives, and the relaxation keeps the starting symmetry unless such an order lowers it. All this is at 0 K, for perfectly ordered crystals, without zero-point energy, spin–orbit coupling, a Hubbard U or long-range dispersion forces. VASP gives the energies, forces and stresses, and our own optimiser moves the atoms and the cell, with the stress corrected for the finite cutoff."}, "values": {"volume_Å3_per_atom": 17.59, "density_g_per_cm3": 7.15, "formation_energy_eV_per_atom": -1.001, "band_gap_eV": 0.0, "magnetic_order": "none"}, "structure": {"cell": {"a": 3.276}, "sites": [["Sc", "1a", 0, 0, 0], ["Pd", "1b", 0.5, 0.5, 0.5]], "relaxed_in": "SCAN", "starting_structure": "a measured one from the Crystallography Open Database", "before_relaxation": {"space_group": "Pm-3m", "cell": {"a": 3.283}, "sites": [["Sc", "1a", 0, 0, 0], ["Pd", "1b", 0.5, 0.5, 0.5]]}}, "measured": ["Measured at an unlisted temperature: a = 3.283 Å (Transactions of the Metallurgical Society of AIME 224, 1082, 1962; COD 1523179). The relaxed volume is 0.6% smaller."], "notes_on_the_results": {"notes": ["Relaxed ScPd: space group Pm-3m, 2 atoms in the primitive cell, 17.59 Å³ per atom, 7.15 g/cm³", "Neighbours: Sc has 8 Pd at 2.84 Å and 6 Sc at 3.28 Å. Pd has 8 Sc at 2.84 Å and 6 Pd at 3.28 Å.", "Formation energy: −1.001 eV per atom, from hcp Sc (space group P6_3/mmc, ferromagnetic in SCAN, unlike the real metal) and fcc Pd (space group Fm-3m, ferromagnetic in SCAN, unlike the real metal).", "Magnetism: no moments. No lower state came from starting with parallel spins.", "Band gap (SCAN): none, so it is a metal. The density of states at the Fermi level, averaged over about 0.1 eV, is 0.57 per eV per atom."]}, "run_times": {"this_calculation": ["VASP, SCAN single point, 3 runs (2 atoms, light settings): from 20 s (1,024 k-points) to 40 s (1,024 k-points, spin-polarised) on 4 vCPUs (Intel Xeon), summing to 87 s.", "The learned potential PET-OMat, finite-difference Hessian to precondition DFT's relaxation, 2 runs (2 atoms): 8 to 9 s each on 4 vCPUs.", "VASP, SCAN relaxation, 2 runs (2 atoms, 3 steps): 61 s (1,372 k-points) and 97 s (3,456 k-points) on 4 vCPUs (Intel Xeon).", "VASP, SCAN single point with band energies (2 atoms, 1,372 k-points, bands at 140 k-points): 58 s on 4 vCPUs (Intel Xeon).", "Together these used 21 vCPU-minutes."]}}